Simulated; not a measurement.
{"fragment": "SiH3OH", "formula": "SiH4O", "face": "Ru(10-15)", "about": "Part of a network of reactions for the thermal atomic layer deposition of Ru on itself. The slab was cut from the crystal at rev-vdW-DF2's lattice (a = 2.711, c = 4.276 Å), and is 7.2 Å thick, with its lowest 50% of atoms held. It has narrow (0001) terraces, between steps of both close-packed sorts. In rev-vdW-DF2's tests of this slab with Cl, CO and an adatom, a finer k-mesh than the energies' moved an energy of adsorption by up to 0.01 eV (0.6%), a wider cell (where the site was the same) by 0.01 eV (0.6%), and more held layers by 0.13 eV (7.0%), where the percentages are of those energies' mean size.", "method": "Plane-wave PAW DFT. rev-vdW-DF2 made the structures and vibrations, from starts that learned potentials proposed, and r²SCAN+rVV10, optB88-vdW and RPBE are single points on those structures. optB88-vdW is close kin to rev-vdW-DF2, so their agreement shows little, and RPBE has no dispersion, so it binds large fragments too weakly. A star marks what is adsorbed. Each fragment is alone in its cell on a clean face, where a film that grows is crowded and rough. Energies are electronic, with no zero-point energy unless they say so. The slab is Ru80, with its lowest 40 atoms held, in a cell of 1.35 nm² by 25 Å, with a dipole correction. Its k-mesh is 2×2 shifted for structures and 3×3 for energies, which are extrapolated from a Gaussian smearing of 0.2 eV. Each energy had a search for lower electronic states. rev-vdW-DF2's also tested for a magnet, and the other methods have spin only where it found one. Free molecules and solids were relaxed in rev-vdW-DF2 too, in cells and meshes of their own, and each method has one cutoff for them and the slab. Atoms count as bonded within 1.22 times the sum of their covalent radii plus 0.1 Å, and hollows of different stacking aren't told apart. Wavenumbers are with the slab held still, so by the reduced mass the stretch of a bond to one of its atoms is too low, by up to about half where that atom is much the lighter.", "search": "The learned potential PET-MAD relaxed 40 starts, which were made by bringing the free molecule down onto the face, and as that could put its centre on the slab, 24 more that were docked. It then tried 16 changes to the lowest. Another learned potential relaxed 96 more starts. DFT relaxed 5 of the proposed structures.", "known_errors": ["Against 9 binding energies of H, O and small molecules on Ru, Rh and Ir, derived from measurements, the mean absolute error was 0.33 eV (29% of the mean size) in rev-vdW-DF2, 0.49 (43%) in r²SCAN+rVV10, 0.33 (29%) in optB88-vdW and 0.29 (25%) in RPBE. In rev-vdW-DF2, all of them were too strong. RPBE's error is mostly that of NH₃ and two alkanes, which it binds too weakly or not at all. In rev-vdW-DF2, 7 differences between them of over 0.2 eV (0.61 on average) were 25% off, and 100% had the right sign. So rev-vdW-DF2 missed our pass mark (0.2 eV and 25%, with differences under 50% off and 85% right in sign). Trends between faces are barely tested. No measured case had a halogen, a precursor or a large ligand, or was on Mo or a compound.", "A random 75 early fragments were searched again, about three times as hard and from another seed. In rev-vdW-DF2 that found a state over 0.1 eV lower (3% of a mean formation energy) in 6 of them, by at most 0.8 eV. The larger ones among them had had about 50 to 65 starts on PET-MAD, where later ones have 112."], "first_starts_that_became_something_else_on_PET-MAD": {"SiH2OH* + H*": 24, "SiHOH* + 2 H*": 8, "SiOH* + 3 H*": 5}, "outcome": "No minimum was found in which it stays whole. In rev-vdW-DF2 the lowest of its starts relaxed to SiHOH* + 2 H*.", "run_times": ["a search for a fragment's poses with the learned potential PET-MAD (86 atoms): 335 s on 16 vCPUs (AMD EPYC).", "relaxations with a learned potential, and not DFT (86 atoms): 20 s on one shared H100.", "rev-vdW-DF2 relaxation of a slab, 6 runs (80 to 86 atoms): 45 to 325 s each on 16 vCPUs (AMD EPYC, Intel Xeon).", "rev-vdW-DF2 single point on a slab, with a search for lower electronic states, 2 runs (80 atoms): 31 to 407 s each on 16 vCPUs (AMD EPYC).", "r²SCAN+rVV10 single point on a slab, with a search for lower electronic states (80 atoms): 170 s on 16 vCPUs (AMD EPYC).", "optB88-vdW single point on a slab, with a search for lower electronic states (80 atoms): 45 s on 16 vCPUs (AMD EPYC).", "RPBE single point on a slab, with a search for lower electronic states (80 atoms): 39 s on 16 vCPUs (AMD EPYC)."]}